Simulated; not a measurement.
{"formula": "LaCuO2", "space_group": "R-3m", "property": "infrared spectrum", "method": {"name": "r²SCAN, from the harmonic vibrations at Γ and the Born charges", "program": "dft", "known_error": "In our tests of r²SCAN on 200 measured infrared and Raman lines of 41 crystals, half of the frequencies were within 1.6% and nine in ten within 7%, soft ones worst, but no intensity was compared with a measurement."}, "notes": ["By symmetry, the optical modes are A1g + Eg, seen in Raman spectra alone; and 2A2u + 2Eu, seen in infrared spectra alone.", "The lines are at their harmonic, transverse frequencies. Stability away from Γ wasn't calculated. Intensities are areas, averaged over directions and for a mole of the formula as it's written. A relative one has the largest as 100, and is null where symmetry forbids the line. Brackets give the direction of the field that is absorbed. Only the main shares of the kinetic energy are given. A line with no motion named may still stretch bonds.", "The remaining notes are on the crystal's structure and ground state.", "r²SCAN binds monovalent Cu in oxides too weakly against divalent Cu and the metal, by about 0.1 eV for each Cu atom in our test against measurement. So it makes Cu₂O unstable against CuO and Cu, though the real one is stable.", "r²SCAN puts Cu's and Ag's filled d levels too high, so such a compound's gap is typically 0.8 to 1.5 eV too narrow, and can close."], "values": {"infrared_active_lines": 4, "strongest_line_cm-1": 282, "its_intensity_km_per_mol": 1244, "total_intensity_km_per_mol": 2173, "highest_polar_longitudinal_frequency_cm-1": 700, "lines": [{"frequency_cm-1": 115, "symmetry": "Eu (⊥ c)", "relative_intensity": 12, "raman_active": false, "kinetic_energy": "Cu 68%, La 32%"}, {"frequency_cm-1": 194, "symmetry": "A2u (∥ c)", "relative_intensity": 13, "raman_active": false, "kinetic_energy": "Cu 42%, La 41%, O 17%", "motion": "shifts CuO₂ groups"}, {"frequency_cm-1": 282, "symmetry": "Eu (⊥ c)", "relative_intensity": 100, "raman_active": false, "kinetic_energy": "O 86%", "motion": "bends CuO₂ groups"}, {"frequency_cm-1": 302, "symmetry": "Eg", "relative_intensity": null, "raman_active": true, "kinetic_energy": "O 100%", "motion": "turns CuO₂ groups"}, {"frequency_cm-1": 617, "symmetry": "A2u (∥ c)", "relative_intensity": 49, "raman_active": false, "kinetic_energy": "O 70%, Cu 30%", "motion": "stretches Cu–O antisymmetrically"}, {"frequency_cm-1": 651, "symmetry": "A1g", "relative_intensity": null, "raman_active": true, "kinetic_energy": "O 100%", "motion": "stretches Cu–O symmetrically"}]}, "structure": {"cell": {"a": 3.852, "c": 16.89}, "sites": [["La", "3a", 0, 0, 0], ["Cu", "3b", 0, 0, 0.5], ["O", "6c", 0, 0, 0.3937]], "relaxed_in": "r²SCAN", "starting_structure": "a measured one from the Crystallography Open Database"}, "measured": ["The measured highest Raman-active phonon that isn't an LO mode is 652 cm⁻¹, by Raman scattering, on a polycrystal (Garg and Rao, Crystals, 2018).", "A measured frequency includes anharmonicity, which a harmonic one leaves out, and a mode that the measurement doesn't see can lie higher."], "ground_state": {"method": "r²SCAN", "program": "dft", "energy_above_hull_meV_per_atom": 19, "magnetic_order": "none"}, "notes_on_the_results": {"notes": ["The Born charges, as means over directions and each element's atoms, are 4.17 for La, 0.22 for Cu and −2.20 for O."]}, "run_times": {"this_property": ["r²SCAN DFPT Γ-point phonons, permittivity and Born charges with their ground state (4 atoms, 196 k-points, 256-point k-mesh for the field's response in a reduced basis): 4.0 min on 4 vCPUs (Intel Xeon)."]}}